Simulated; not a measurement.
{"formula": "LiUBr2Cl4", "space_group": "C2", "property": "effective masses", "method": {"name": "r²SCAN+rVV10 without spin–orbit coupling or phonons, as the bare bands' conductivity masses, averaged over each edge's carriers at 300 K", "program": "The DFT code and BoltzTraP2 26.3.1"}, "notes": ["A carrier's mass is the harmonic mean over directions.", "The distance to the next band is the least at one k-point, among the states within 0.1 eV of the edge.", "The moments are held in their order, which a real crystal may have lost at 300 K. Another order, even of nearly the same energy, can halve or double a heavy mass.", "Values are capped at 50 mₑ. A heavier mass is only rough, and the interpolation's noise can make it far too light.", "In reality an actinide's 5f bands are much changed by spin–orbit coupling and by correlation, which are left out, so the figures for any edge that is made of them are only a rough guide.", "The remaining notes are on the crystal's structure and ground state.", "A partly filled 5f shell has several states in r²SCAN, and a calculation can end in one that is up to 0.1 eV per atom above the lowest, with another gap and another ranking of the magnetic orders.", "The ground state's moments on uranium are the spins alone, without the orbital moments that spin–orbit coupling brings. The real moments on uranium, and their order, may be quite different, or they may vanish.", "r²SCAN puts the filled 5f levels of uranium too high and the empty ones too low, so the real gap may be much wider than r²SCAN's, as it was by 1.5 to 2 eV in our tests of three dioxides.", "With spin–orbit coupling a gap in r²SCAN+rVV10 is usually too narrow, so it needn't be nearer the real one than the gap without.", "r²SCAN+rVV10 can choose the wrong magnetic order, or give one to a crystal that really has none."], "caution": "Some of these results are doubtful; see the notes after them.", "values": {"electron_mass_mₑ": "over 50", "electron_masses_by_direction_mₑ": {"along b": 32, "at 3° from a": "over 50", "at 3° from the normal to the ab plane": "over 50"}, "electron_density_of_states_mass_mₑ": 26, "effective_density_of_conduction_states_at_300_K_per_cm3": 3.4e+21, "distance_to_the_next_conduction_band_of_its_spin_eV": 0.0, "hole_mass_mₑ": "over 50", "hole_masses_by_direction_mₑ": {"along b": "over 50", "along a": "over 50", "normal to the ab plane": "over 50"}, "hole_density_of_states_mass_mₑ": 26, "effective_density_of_valence_states_at_300_K_per_cm3": 3.4e+21, "distance_to_the_next_valence_band_of_its_spin_eV": 0.34}, "structure": {"cell": {"a": 6.539, "b": 11.123, "c": 6.533, "beta": 111.3}, "sites": [["Li", "2a", 0, 0, 0], ["U", "2b", 0, 0.1687, 0.5], ["Br", "4c", 0.2499, 0.9951, 0.7589], ["Cl", "4c", 0.2475, 0.3246, 0.7474], ["Cl", "4c", 0.2321, 0.1579, 0.2627]], "relaxed_in": "r²SCAN+rVV10", "starting_structure": "a calculated one, made by putting other elements into a structure from the Materials Project or the Crystallography Open Database and relaxing it with the learned potential PET-OMat"}, "ground_state": {"method": "r²SCAN+rVV10", "program": "dft", "energy_above_hull_meV_per_atom": 12, "magnetic_order": "antiferromagnetic"}, "notes_on_the_results": {"notes": ["Electrons: 32.3 mₑ along b, 60 at 3° from a and 250 at 3° from the normal to the ab plane, with a harmonic mean of 58. Their density-of-states mass, with all bands and valleys, is 26.5 mₑ. At the edge's own wavevector, the next band of its spin lies 0.04 eV higher. Among the states within 0.1 eV of the edge, that vertical distance falls to zero.", "Holes: 620 mₑ along b, 840 along a and over 100000 normal to the ab plane, with a harmonic mean of 1100. Their density-of-states mass, with all bands and valleys, is 26.1 mₑ. At the edge's own wavevector, the next band of its spin lies 0.50 eV lower. Among the states within 0.1 eV of the edge, that vertical distance falls to about 0.34 eV.", "The gap of these bands, 1.68 eV, is well under HSE06's, 2.94, so their edges may be other states than the real ones, or have other shapes.", "The magnetic cell is twice as large as the crystal's primitive cell. That folds the bands, so the next band can be the same one, brought from another wavevector.", "The remaining notes are on the crystal's structure and ground state.", "The crystal's relaxation moved far from the starting structure.", "The crystal's strongest bonds, judged by their lengths, formed chains before its relaxation, and now form a three-dimensional network."], "on_the_method": {"known_error": "We have no test on magnets or on bands as narrow as its electrons' and holes', whose masses depend strongly on the functional, and whose real carriers often hop as small polarons."}}, "run_times": {"this_property": ["r²SCAN+rVV10 single point with band energies, 4 runs (16 atoms, 96 k-points, spin-polarised): from 22 s (bands at 44 k-points) to 2.6 min (bands at 320 k-points) on 16 vCPUs, summing to 4.5 min.", "BoltzTraP2, band interpolation and Boltzmann transport (16 atoms, 22 bands, 78 irreducible k-points): 9 s on 4 vCPUs (AMD EPYC).", "Together these used 73 vCPU-minutes."]}}